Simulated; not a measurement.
{"formula": "Sr2CoInO5", "space_group": "Cmc2_1", "property": "band gap", "method": {"name": "HSE06, without phonons or spin–orbit coupling", "program": "dft", "known_error": "In our tests on 44 magnetic insulators of 3d metals, HSE06 missed the measured gap, mostly an edge of absorption, by 0.7 eV on average, and was usually too wide."}, "notes": ["Whether the gap is direct is judged in the zone of the magnetic cell, which is twice as large as the crystal's primitive cell and folds its bands.", "Excitations within a partly filled d shell can absorb light far below this gap.", "HSE06 with spin–orbit coupling isn't set up here for magnets.", "Spin–orbit coupling, which is left out, may change this gap.", "The remaining notes are on the crystal's structure and ground state.", "r²SCAN+U can choose the wrong magnetic order, or give one to a crystal that really has none."], "values": {"band_gap_eV": 3.29, "gap_type": "indirect", "least_direct_gap_eV": 3.35, "band_gap_with_spin_orbit_eV": null, "sizes_of_the_largest_moments_within_atomic_spheres_μB": {"Co": 2.83, "O": 0.32}}, "structure": {"cell": {"a": 3.363, "b": 13.757, "c": 10.562}, "sites": [["Sr", "4a", 0, 0.1057, 0], ["Sr", "4a", 0, 0.1447, 0.3711], ["Co", "4a", 0, 0.4731, 0.2341], ["In", "4a", 0, 0.2089, 0.6618], ["O", "4a", 0, 0.0463, 0.6494], ["O", "4a", 0, 0.2841, 0.0259], ["O", "4a", 0, 0.3237, 0.2928], ["O", "4a", 0, 0.3672, 0.6822], ["O", "4a", 0, 0.492, 0.8958]], "relaxed_in": "r²SCAN+U (U = 2.3 eV on Co)", "starting_structure": "a calculated one from the Alexandria database"}, "ground_state": {"method": "r²SCAN+U", "program": "dft", "energy_above_hull_meV_per_atom": 63, "band_gap_eV": 2.12, "magnetic_order": "antiferromagnetic"}, "run_times": {"this_property": ["HSE06 single point with band energies (36 atoms, 12 k-points, bands at 6 k-points, spin-polarised): 1.7 min on 16 vCPUs (AMD EPYC)."]}}